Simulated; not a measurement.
{"material": "amorphous LaNbO₄ on GaN", "family": "amorphous insulators on GaN and silicon carbide", "design": {"channel": "GaN", "host": "Nb", "guest": "La", "share": 0.5, "nitrogen": 0}, "what": "one cell of amorphous LaNbO₄", "formula": "La16Nb16O64", "method": "Quenched from the melt with the learned potential PET-MAD, which also gave the vibrations, and relaxed with its cell in r²SCAN (our DFT code). The gap with vibrations is from one snapshot, so its difference from the gap at rest is noisy. A gap is at Γ. It passes over one filled level for every 20 anions, and up to as many empty ones that are spread over fewer than ten atoms. The number of empty levels that are passed over is 2 in r²SCAN, 1 in HSE06, and in dielectric-dependent PBE0 1 at rest and 1 in the snapshot. So those four gaps may not all end on the same level. With 1 empty level passed over in each, and the same filled ones, the gaps would be 3.62, 4.66, 5.37 and 4.93 eV. Our DFT code is version 0.2.0, and VASP is version 6.6.1, in our patched build r10. PET-MAD gives forces in two ways, as the gradient of its energy and by a quicker direct prediction, which needn't agree with it. This cell was quenched with the gradient, and the glasses in the method's own check against measurements with the direct forces. The optical permittivity is from r²SCAN in VASP.", "check_against_measurements": {"summary": "Barriers for holes were compared with 18 photoemission values from three groups, mostly of simple oxides on GaN. A change of insulator within one group's values was 0.63 eV off, against 1.03 eV for predicting no change, but among the metal oxides alone it was hardly better than predicting no change. Barriers for electrons failed the same check (1.6 eV off, no better than no change), and oxynitrides, the interface's own dipole and the other properties are unchecked.", "properties": {"barrier for holes": {"bar": "missed, with an error in a change of 0.63 eV, where 0.5 was allowed and predicting no change gives 1.03", "least_change_taken_as_resolved": "0.65 eV"}}, "failed": {"barrier for electrons": "an error in a change of 1.63 eV, against a bar of 0.50 and 1.60 for predicting no change"}}, "known_limit": "Against 12 measured cases on GaN and SiC, ten of this method's conduction edges were within about 0.8 eV, as often high as low. MgO's was about 3 eV too low, and that of an oxide of Al and Ti 1.5 eV too high. So a change in the barrier for electrons between insulators was no better than predicting none.", "caveats": ["By our own rule, a cell is partly crystallised if its cations' strongest Bragg peak is over half a perfect crystal's. Glassy ones have 0.15 to 0.4 of it, and some lie between.", "The hybrid's gaps of these glasses can miss those of real films by about 2 eV either way. Silica's is 9.9 eV against a measured 8.9 (Afanas'ev and Stesmans, 2000), and MgO's barriers on GaN are 2.3 eV for holes and 0.1 for electrons, against a measured 1.2 and 2.8 (Supardan and colleagues, 2019)."], "quench_ps": 13.8, "partly_crystallised": false, "density_g_cm3": 5.25, "optical_permittivity_zz": 4.119, "gap_ev": {"r2scan": 3.713, "hse06": 4.665, "dielectric_dependent_pbe0": 5.367, "dielectric_dependent_pbe0_with_vibrations": 4.926}, "cations": {"La": {"anions_around": 7.312, "median_bond_angstrom": 2.509}, "Nb": {"anions_around": 5.438, "median_bond_angstrom": 1.939}}, "largest_force_left_ev_angstrom": 0.029, "structure_from_learned_potential": {"lattice_angstrom": [[11.442, 0.0, 0.0], [0.0, 11.442, 0.0], [0.0, 0.0, 11.442]], "sites_fractional": [["Nb", 0.1452, 0.7755, 0.966], ["La", 0.8756, 0.3291, 0.5202], ["O", 0.4437, 0.2847, 0.9885], ["La", 0.4155, 0.5938, 0.1725], ["O", 0.5355, 0.5099, 0.7809], ["O", 0.1285, 0.9378, 0.4813], ["O", 0.9857, 0.7386, 0.4028], ["La", 0.5605, 0.4489, 0.5903], ["O", 0.282, 0.963, 0.3067], ["Nb", 0.7767, 0.415, 0.8409], ["O", 0.5216, 0.4472, 0.2729], ["O", 0.7139, 0.9369, 0.7404], ["La", 0.6158, 0.2261, 0.097], ["O", 0.9763, 0.0229, 0.6587], ["O", 0.7592, 0.8551, 0.178], ["O", 0.9289, 0.7532, 0.8742], ["O", 0.6862, 0.8752, 0.4309], ["O", 0.1534, 0.8489, 0.8161], ["O", 0.9021, 0.3189, 0.9041], ["O", 0.4353, 0.9956, 0.8274], ["La", 0.9203, 0.3323, 0.1308], ["O", 0.2242, 0.689, 0.1107], ["Nb", 0.6414, 0.1174, 0.4629], ["O", 0.4612, 0.3001, 0.7232], ["Nb", 0.274, 0.9768, 0.8472], ["O", 0.5157, 0.8994, 0.2349], ["Nb", 0.271, 0.9814, 0.538], ["O", 0.2696, 0.3723, 0.8518], ["O", 0.2556, 0.45, 0.1493], ["O", 0.128, 0.4591, 0.7019], ["La", 0.551, 0.8296, 0.6366], ["Nb", 0.0605, 0.4005, 0.8397], ["Nb", 0.5725, 0.6409, 0.895], ["Nb", 0.6441, 0.8179, 0.2862], ["O", 0.3155, 0.6717, 0.3488], ["O", 0.4895, 0.6476, 0.5523], ["O", 0.421, 0.0707, 0.1043], ["Nb", 0.4302, 0.3891, 0.8651], ["O", 0.0383, 0.8253, 0.0788], ["O", 0.307, 0.1274, 0.4775], ["O", 0.0623, 0.1818, 0.1551], ["La", 0.1417, 0.8028, 0.2898], ["La", 0.9129, 0.0166, 0.1141], ["Nb", 0.7949, 0.801, 0.7821], ["O", 0.5564, 0.694, 0.0576], ["O", 0.7027, 0.7879, 0.932], ["O", 0.5684, 0.0362, 0.5811], ["La", 0.5291, 0.9044, 0.0026], ["O", 0.7539, 0.4214, 0.6823], ["O", 0.072, 0.2559, 0.5057], ["O", 0.9648, 0.5395, 0.0965], ["O", 0.8026, 0.1085, 0.4488], ["O", 0.3398, 0.4626, 0.5279], ["Nb", 0.9519, 0.5743, 0.362], ["Nb", 0.1319, 0.5442, 0.102], ["O", 0.0001, 0.9732, 0.2936], ["O", 0.213, 0.684, 0.5875], ["O", 0.4841, 0.7596, 0.8325], ["O", 0.7288, 0.548, 0.9295], ["O", 0.0702, 0.2464, 0.7678], ["O", 0.3027, 0.1968, 0.2549], ["La", 0.2332, 0.2941, 0.6213], ["Nb", 0.9441, 0.126, 0.7722], ["Nb", 0.399, 0.0662, 0.2611], ["Nb", 0.6736, 0.5008, 0.2899], ["O", 0.8079, 0.1916, 0.7135], ["O", 0.6585, 0.3144, 0.8954], ["O", 0.6326, 0.0725, 0.9687], ["O", 0.0945, 0.5868, 0.2708], ["O", 0.1302, 0.6139, 0.9304], ["O", 0.6353, 0.2594, 0.5293], ["O", 0.5523, 0.1252, 0.3183], ["O", 0.4484, 0.5291, 0.9675], ["O", 0.2104, 0.0956, 0.9248], ["O", 0.242, 0.039, 0.6891], ["La", 0.0357, 0.6519, 0.6825], ["La", 0.1167, 0.1364, 0.3462], ["La", 0.6133, 0.1349, 0.7778], ["O", 0.5917, 0.6611, 0.2937], ["O", 0.7988, 0.1724, 0.1505], ["O", 0.6832, 0.6889, 0.7342], ["O", 0.7265, 0.4139, 0.1632], ["O", 0.3786, 0.8627, 0.5336], ["O", 0.8847, 0.7822, 0.6391], ["O", 0.9522, 0.5327, 0.5203], ["La", 0.8345, 0.6879, 0.055], ["La", 0.9088, 0.9197, 0.4863], ["O", 0.2902, 0.867, 0.9841], ["La", 0.2472, 0.2477, 0.0601], ["O", 0.1005, 0.3921, 0.0047], ["Nb", 0.3343, 0.6254, 0.5029], ["O", 0.933, 0.4062, 0.3281], ["O", 0.7142, 0.454, 0.4369], ["O", 0.9392, 0.5083, 0.8103], ["O", 0.9247, 0.0443, 0.9075], ["O", 0.8123, 0.621, 0.2783]]}, "structure_after_r2scan": {"lattice_angstrom": [[11.472, -0.044, 0.25], [-0.044, 11.223, -0.298], [0.25, -0.298, 11.64]], "sites_fractional": [["Nb", 0.1673, 0.7693, 0.9708], ["La", 0.8713, 0.327, 0.5201], ["O", 0.4333, 0.27, 0.9687], ["La", 0.4211, 0.5909, 0.1766], ["O", 0.512, 0.518, 0.7788], ["O", 0.1254, 0.9435, 0.4794], ["O", 0.9983, 0.7355, 0.4119], ["La", 0.5601, 0.4491, 0.594], ["O", 0.2941, 0.9609, 0.3161], ["Nb", 0.7819, 0.402, 0.8323], ["O", 0.5266, 0.4373, 0.2575], ["O", 0.7002, 0.9392, 0.7418], ["La", 0.6114, 0.2386, 0.0861], ["O", 0.9625, 0.031, 0.6675], ["O", 0.7713, 0.8402, 0.1589], ["O", 0.9166, 0.7577, 0.851], ["O", 0.699, 0.9024, 0.4031], ["O", 0.1664, 0.8304, 0.8197], ["O", 0.9096, 0.3207, 0.9078], ["O", 0.433, 0.9891, 0.8126], ["La", 0.9211, 0.3254, 0.1298], ["O", 0.2344, 0.6882, 0.109], ["Nb", 0.6496, 0.1069, 0.4657], ["O", 0.4539, 0.2975, 0.7182], ["Nb", 0.2712, 0.9748, 0.8374], ["O", 0.5281, 0.9101, 0.2287], ["Nb", 0.2724, 0.979, 0.5279], ["O", 0.2642, 0.3919, 0.8521], ["O", 0.262, 0.4467, 0.1457], ["O", 0.1243, 0.4645, 0.7061], ["La", 0.5262, 0.8281, 0.6571], ["Nb", 0.0675, 0.4112, 0.8496], ["Nb", 0.5676, 0.6408, 0.8998], ["Nb", 0.6519, 0.8231, 0.2696], ["O", 0.3151, 0.6656, 0.3524], ["O", 0.4899, 0.6457, 0.5513], ["O", 0.4311, 0.0907, 0.124], ["Nb", 0.4232, 0.3887, 0.8622], ["O", 0.0425, 0.8211, 0.062], ["O", 0.3187, 0.1288, 0.4791], ["O", 0.0601, 0.1729, 0.1611], ["La", 0.1462, 0.801, 0.2928], ["La", 0.915, 0.0098, 0.1176], ["Nb", 0.7795, 0.801, 0.7711], ["O", 0.539, 0.7103, 0.058], ["O", 0.6949, 0.781, 0.9261], ["O", 0.5727, 0.0243, 0.5788], ["La", 0.5178, 0.914, 0.0031], ["O", 0.7587, 0.4342, 0.6818], ["O", 0.0699, 0.2566, 0.5132], ["O", 0.9689, 0.5409, 0.1062], ["O", 0.8147, 0.114, 0.45], ["O", 0.3419, 0.4593, 0.5246], ["Nb", 0.955, 0.5692, 0.3647], ["Nb", 0.1366, 0.5385, 0.1045], ["O", 0.0026, 0.9623, 0.292], ["O", 0.2138, 0.6816, 0.5942], ["O", 0.4702, 0.7549, 0.8447], ["O", 0.7214, 0.5443, 0.9162], ["O", 0.0799, 0.2508, 0.7743], ["O", 0.2917, 0.2036, 0.269], ["La", 0.233, 0.2999, 0.6204], ["Nb", 0.9446, 0.1398, 0.786], ["Nb", 0.4004, 0.0822, 0.2801], ["Nb", 0.6737, 0.5006, 0.2885], ["O", 0.81, 0.2177, 0.7354], ["O", 0.6492, 0.3214, 0.8895], ["O", 0.6219, 0.0802, 0.9577], ["O", 0.1016, 0.5821, 0.2698], ["O", 0.1325, 0.6012, 0.9358], ["O", 0.6448, 0.2479, 0.5501], ["O", 0.5495, 0.1349, 0.34], ["O", 0.4697, 0.5134, 0.9813], ["O", 0.2094, 0.0994, 0.9169], ["O", 0.2401, 0.0277, 0.6837], ["La", 0.0283, 0.6535, 0.6818], ["La", 0.1079, 0.1381, 0.35], ["La", 0.6037, 0.1389, 0.7723], ["O", 0.5961, 0.6627, 0.287], ["O", 0.79, 0.1676, 0.1428], ["O", 0.6669, 0.6877, 0.726], ["O", 0.7364, 0.4236, 0.1549], ["O", 0.3739, 0.8533, 0.5266], ["O", 0.8723, 0.7783, 0.6299], ["O", 0.9498, 0.5317, 0.5201], ["La", 0.8501, 0.676, 0.0196], ["La", 0.9079, 0.9178, 0.4885], ["O", 0.2929, 0.8841, 0.9871], ["La", 0.2509, 0.2393, 0.0714], ["O", 0.1029, 0.3815, 0.0128], ["Nb", 0.3354, 0.6247, 0.5029], ["O", 0.9401, 0.3966, 0.3278], ["O", 0.7024, 0.4394, 0.428], ["O", 0.9396, 0.5148, 0.8287], ["O", 0.9285, 0.0572, 0.9155], ["O", 0.8155, 0.6182, 0.3026]]}, "run_times": ["r²SCAN and HSE06 on the channel's crystal in our DFT code (4 atoms): 11 s on 16 vCPUs (Intel Xeon).", "melt and quench of the insulator on the channel with PET-MAD, 10 runs (279 atoms): 1,415 to 2,935 s each on 16 vCPUs (AMD EPYC).", "r²SCAN relaxation of the stack in our DFT code, 10 runs (369 atoms): 418 to 813 s each on 16 vCPUs (AMD EPYC).", "melt, quench and vibrations of the glass with PET-MAD, on its energy's gradient, 6 runs (96 atoms): 1,839 to 2,223 s each on 4 vCPUs (Intel Xeon).", "r²SCAN relaxation of the glass in our DFT code, 6 runs (96 atoms): 202 to 1,079 s each on 16 vCPUs (AMD EPYC, Intel Xeon).", "levels of the glass in our DFT code, once with HSE06 and twice with dielectric-dependent PBE0, 6 runs (96 atoms): 278 to 300 s each on 16 vCPUs (AMD EPYC)."]}